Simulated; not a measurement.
{"film": "amorphous In–Ga–Zn oxide (In:Ga:Zn = 5:1:6)", "defect": "one added O", "series": "Added O atoms in amorphous In–Ga–Zn oxide (In:Ga:Zn = 5:1:6), from site to site", "method": "Plane-wave PAW DFT in our DFT code, at the one k-point (¼, ¼, ¼) and at the film's own fixed lattice. r²SCAN found the structures, with the middle of a smooth cutoff at 330 eV in the searches and then at 540 eV. HSE06, DD-PBE0 and HISS are single points at those structures, at 510 eV. DD-PBE0 has 1/ε∞ = 0.256 of exact exchange, by the film's calculated ε∞, and HISS is a double range-separated hybrid. An even number of electrons was relaxed without spin, and then tested for a lower magnetic state in r²SCAN, but in the hybrids only at a peroxide's saddles with a narrow gap. \"HSE06, relaxed\" is no single point, but has each structure converged again in HSE06. At each charge DFT relaxed starting structures about the site. Where a first round of those gave a form of the wanted sort, with an even number of electrons, a learned potential proposed more. The lowest form of that sort was taken, which needn't be the lowest in the cell. Where hops were searched, it then settled, step by step, into any lower minimum that it reaches with its charge kept, either over less than 0.2 eV or, if that minimum is no hop away, by a way no higher than its lowest hop. The film wasn't annealed about it. At −2 the added O is an oxide ion like the rest, and is taken to be the one that is left over when all O are matched to the perfect film's sites by the least movement. At 0 two O are bonded, as a peroxide. The first starts lay within about 3.5 Å of the chosen O, and were followed wherever they relaxed to. The charge −1, which has one hole within 4.2 Å of the added O, was searched from their forms. A single hole counts as trapped if two atoms have at least 0.45 of its spin in r²SCAN, by Hirshfeld's moments. r²SCAN tends to spread a hole, and to distort the film too little about it. It may find none where a hybrid would, and the hybrids' single points may bind one too weakly. That, or a missed form, would make the correlation energy U too low. So a hole was also relaxed in HSE06 directly, with the metals pushed back from one O near the defect, and the spin set there. It began from r²SCAN's lowest minimum, or from the form with no hole, and r²SCAN's starts may include its result. In \"HSE06, relaxed\", levels and comparisons between sites take the lower of the two forms, unless that hole went over 4.2 Å away. Where it's over 0.1 eV the lower, those comparisons leave out the other methods' values that involve this charge, as a film's means always do. They leave out those values in every method where HSE06's hole didn't stay at the defect, and r²SCAN's lies over 0.2 eV above one that spread or went elsewhere. A formation energy has the Fermi level at the same method's conduction edge, counts O from ½O₂ at rest, and has Kumagai and Oba's correction for a charge's images. A level (q/q′) is the Fermi level at which those charges' lowest forms tie. Unless they say otherwise, levels are counted from the same method's conduction edge in the perfect cell, with its atoms at rest, so a positive one is in the band. The valence edge is that cell's highest filled level, and a level under it means that the holes would rather be in the band. Two charges' forms may lie at different places, and what is calculated from both then includes the energy of that move. The edges are from a 2×2×2 mesh through Γ. Electrons that spread over more than a quarter of the atoms are the band's, and give no value. Atoms' charges and spins, lengths and harmonic wavenumbers are r²SCAN's, the last with all but the defect's own atoms held. A free energy adds the ideal gases, those atoms' modes and an O₂'s spin states, less the chosen O's three modes for each O of the film that those atoms include or replace, and no other change in the film's vibrations or edges. To see whether the glass itself had relaxed, each of r²SCAN's forms was undone and relaxed, which can miss a gain. A form one hop away wasn't, and may include one. It's the end of a hop that was recorded, and others may end lower. In, Ga and Zn count as bonded to O, F or N within 2.65, 2.35 and 2.5 Å, and to Cl within 0.35 more. Two anions are bonded within 2.1 Å, or 2.3 with Cl. A metal's count of O leaves out an added O₂. Its bond to O is broken or made if it passes that length by 0.15 Å on both sides. Coordinates are in Å from the middle of the defect's anions, or from the O that has most of a lone hole, as are a form's distances to the chosen site and to other forms. The film's change leaves out any atom that is added or taken out, with its bonds.", "film's_making": "The film is modelled by 7 cubic, periodic and stoichiometric cells of 162 atoms, with no surface and no hydrogen of their own. A learned potential cooled each from a melt, at 10 K/ps from 1,900 to 700 K, at no pressure. 1 more of this film's cells was dropped for beginning to crystallise. r²SCAN relaxed the cells to zero pressure, though a cube keeps a shear stress of about 1 GPa, and aged them: it put a vacancy (neutral, and +2) or a proton at each O, or a hydride beside each metal atom, relaxed, undid that and relaxed again, and kept any form that was over 0.04 eV lower with no O–O or metal–metal bond. A wider search can still find lower ones. A sputtered or ALD film isn't made so, and its structure may differ.", "known_errors": "At 30 sites of ten such defects in three compositions, r²SCAN's search was repeated with up to twice the starts and other random shakes. Of their 55 forms, 51 kept their energy within 0.05 eV. The other four differed by 0.3 to 0.5 eV (20 to 35% of r²SCAN's mean gap), two each way, so a search can miss a lower form. In cells four times as large, relaxed again in r²SCAN at the lower cutoff and with no new search, 55 formation energies moved by 0.13 eV, and 39 levels by 0.12 (root mean squares; both about 9% of that gap). Those of charged added O, of two holes and of two trapped electrons moved by up to 0.5. At the same structures, 16 r²SCAN levels differed in VASP by 0.04 eV, and 47 formation energies by 0.08 (root mean squares; 3 and 6% of that gap). From each method's conduction edge, 27 two-electron levels of added O, and of N, F or Cl in an O's place, lay on average 0.60 eV higher in r²SCAN than in the RPA with G₀W₀'s edge, and 0.42 higher in HSE06 (20 and 14% of G₀W₀'s gap). DD-PBE0's and HISS's differed from the RPA's by 2 and 4% of it (root mean squares).", "lab_check": "No energy or level of this defect in an amorphous film was compared with a measurement, so those and their trends with composition are unchecked. We found no sound measured energy of a peroxide of In, Ga or Zn. In crystals, the enthalpies of making Li₂O₂, SrO₂ and BaO₂ from their metals' oxides and O₂ were compared with measured ones, at 298 K and with r²SCAN's harmonic modes. HSE06's were too high by 0.29 eV for each added O (a root mean square; 49% of their size), which misses our bar of 0.2 eV, DD-PBE0's by 49%, HISS's by 41% and r²SCAN's by 27%. HSE06's changes between metals were off by 17% of the measured changes, within our bar of 50%. HSE06's gap of amorphous InGaZnO₄ is 21% under measured ones, and DD-PBE0's and HISS's are 8 to 9% over.", "cell": {"atoms": "In30 Ga6 Zn36 O90", "side_Å": 12.75, "film's_density_g/cm³": 6.14}, "site": "cell 6, site 120, an O that was chosen at random, apart from its cell's others", "cell's_gap_eV": {"r²SCAN": 1.11, "HSE06": 2.22, "DD-PBE0": 2.97, "HISS": 3.1, "HSE06, relaxed": 2.29}, "calculated_static_permittivity_in_the_correction": 13.6, "charges": [{"charge": "0", "starting_structures": "45", "it_is": "a peroxide ion", "bonds": ["O–O at 1.482 Å"], "its_anions": [{"atom": "O", "its_metals_(and_how_many_O_each_has)": "Zn at 1.97 Å (4 O), Zn at 1.99 Å (4 O)", "Bader_charge_e": -0.69}, {"atom": "O", "its_metals_(and_how_many_O_each_has)": "In at 2.15 Å (6 O), In at 2.24 Å (6 O)", "Bader_charge_e": -0.72}], "from_the_chosen_site_Å": 3.08, "film's_change": {"furthest_move": "O by 0.64 Å", "move_over_0.5_Å": "1 O", "bonds_broken": "1 Zn–O"}, "atoms_within_3.5_Å_xyz": "O 0.05 -0.63 0.38; O -0.05 0.63 -0.38; Zn 0.51 -1.85 -1.10; Zn -1.67 -0.72 1.37; In -1.76 0.32 -1.66; In 1.42 2.15 0.35; O -1.06 -1.60 -2.28; O -2.07 1.13 1.84; O 1.51 1.45 2.26; O -3.07 -1.02 0.01; O 2.07 -1.42 2.17; Zn -0.50 1.72 2.86; O 1.84 -1.61 -2.45; O -1.98 2.43 -1.53", "its_own_atoms'_wavenumbers_cm⁻¹": [892, 469, 460, 307, 251, 187], "formation_energy_eV": {"r²SCAN": 0.74, "HSE06": 0.88, "DD-PBE0": 0.86, "HISS": 0.71, "HSE06, relaxed": 0.87}, "to_add_for_a_free_energy_eV": {"against": "0.2 bar of O₂"}}, {"charge": "−1", "starting_structures": "16, of which 13 spread the hole over many atoms", "its_anions": [{"atom": "O", "its_metals_(and_how_many_O_each_has)": "Ga at 1.93 Å (5 O), Zn at 2.00 Å (4 O), In at 2.30 Å (6 O)", "Bader_charge_e": -1.09, "spin": 0.37}], "atoms_with_at_least_0.1_of_the_hole's_spin": [{"atom": "O", "its_metals_(and_how_many_O_each_has)": "In at 2.15 Å (6 O), In at 2.18 Å (6 O), In at 2.32 Å (6 O)", "Bader_charge_e": -1.0, "spin": 0.49, "is_the_defect's_own_atom": false}, {"atom": "O", "its_metals_(and_how_many_O_each_has)": "Ga at 1.93 Å (5 O), Zn at 2.00 Å (4 O), In at 2.30 Å (6 O)", "Bader_charge_e": -1.09, "spin": 0.37, "from_the_first_Å": 2.28, "is_the_defect's_own_atom": true}], "from_the_chosen_site_Å": 6.1, "film's_change": {"furthest_move": "O by 0.82 Å", "move_over_0.5_Å": "6 O and 1 Zn", "bonds_broken": "2 In–O and 3 Zn–O", "bonds_made": "1 In–O and 3 Zn–O"}, "atoms_within_3.5_Å_xyz": "O 0.00 0.00 0.00; Ga -1.39 -1.32 -0.15; Zn 1.09 -0.90 1.41; O -0.06 1.64 -1.59; In 1.89 1.01 -0.84; O -0.09 -2.40 0.90; O -2.73 0.08 0.54; O 2.72 -0.50 0.40; O -1.47 -1.34 -2.01; O -0.49 1.69 2.23; In -0.39 2.85 0.37; Ga -2.06 0.67 2.19; O 1.64 2.59 0.51; In -0.68 0.38 -3.22; O 1.62 -2.41 -1.59", "formation_energy_eV": {"r²SCAN": 0.69, "HSE06": 0.99, "DD-PBE0": 0.66, "HISS": 0.55, "HSE06, relaxed": 0.95}, "of_which_the_images'_correction_in_r²SCAN_eV": 0.08, "the_hole_as_it_relaxed_in_HSE06_directly,_with_that_method's_lengths_and_spins": {"its_anions": [{"atom": "O", "its_metals_(and_how_many_O_each_has)": "Ga at 1.92 Å (5 O), In at 2.14 Å (6 O), In at 2.20 Å (6 O)", "spin": 0.51}], "atoms_with_at_least_0.1_of_the_hole's_spin": [{"atom": "O", "its_metals_(and_how_many_O_each_has)": "Ga at 1.92 Å (5 O), In at 2.14 Å (6 O), In at 2.20 Å (6 O)", "spin": 0.51, "is_the_defect's_own_atom": true}, {"atom": "O", "its_metals_(and_how_many_O_each_has)": "Ga at 1.92 Å (5 O), Ga at 1.98 Å (5 O), In at 2.20 Å (6 O)", "spin": 0.45, "from_the_first_Å": 2.17, "is_the_defect's_own_atom": false}], "from_the_chosen_site_Å": 2.86, "from_the_other_charges'_forms_Å": {"0": 5.4, "−2": 3.4}, "film's_change": {"furthest_move": "O by 0.92 Å", "move_over_0.5_Å": "3 O and 1 Zn", "bonds_broken": "3 In–O and 1 Zn–O", "bonds_made": "4 In–O and 1 Zn–O"}, "formation_energy_eV": {"HSE06, relaxed": 0.87}}}, {"charge": "−2", "starting_structures": "39", "it_is": "an oxide ion", "its_anions": [{"atom": "O", "its_metals_(and_how_many_O_each_has)": "Ga at 1.88 Å (5 O), Ga at 1.98 Å (5 O), Zn at 1.99 Å (4 O)", "Bader_charge_e": -1.31}], "from_the_chosen_site_Å": 6.12, "film's_change": {"furthest_move": "O by 1.01 Å", "move_over_0.5_Å": "7 O and 1 In", "bonds_broken": "3 In–O and 3 Zn–O", "bonds_made": "4 In–O and 3 Zn–O"}, "atoms_within_3.5_Å_xyz": "O 0.00 0.00 0.00; Ga -0.90 -1.51 -0.66; Ga -1.25 0.53 1.44; Zn 1.54 -0.94 0.83; O -2.52 -0.01 0.06; O 0.33 1.73 1.84; O 0.50 -2.57 0.28; In 0.25 2.72 -0.15; O 0.72 1.59 -2.41; O -1.09 -1.01 2.60; O -0.88 -1.46 -2.52; In 2.59 1.01 -1.55; O 3.14 -0.54 -0.24; O 2.05 -0.49 2.62; O 2.26 2.52 -0.18; O -2.25 -2.67 -0.06", "its_own_atoms'_wavenumbers_cm⁻¹": [562, 488, 363], "formation_energy_eV": {"r²SCAN": -0.19, "HSE06": -0.33, "DD-PBE0": -1.0, "HISS": -1.34, "HSE06, relaxed": -0.4}, "of_which_the_images'_correction_in_r²SCAN_eV": 0.35, "to_add_for_a_free_energy_eV": {"against": "0.2 bar of O₂"}}], "between_the_charges'_forms_in_r²SCAN_Å": {"0 and −1": 5.0, "0 and −2": 5.8, "−1 and −2": 0.8}, "levels_from_the_conduction_edge_eV": {"(0/−2)": {"r²SCAN": -0.47, "HSE06": -0.61, "DD-PBE0": -0.93, "HISS": -1.02, "HSE06, relaxed": -0.63}, "(0/−1)": {"r²SCAN": -0.05, "HSE06": 0.11, "DD-PBE0": -0.21, "HISS": -0.16, "HSE06, relaxed": 0.0}, "(−1/−2)": {"r²SCAN": -0.88, "HSE06": -1.32, "DD-PBE0": -1.66, "HISS": -1.89, "HSE06, relaxed": -1.27}}, "those_levels_over_the_valence_edge_eV": {"(0/−2)": {"r²SCAN": 0.64, "HSE06": 1.61, "DD-PBE0": 2.03, "HISS": 2.08, "HSE06, relaxed": 1.65}, "(0/−1)": {"r²SCAN": 1.06, "HSE06": 2.33, "DD-PBE0": 2.76, "HISS": 2.95, "HSE06, relaxed": 2.29}, "(−1/−2)": {"r²SCAN": 0.22, "HSE06": 0.9, "DD-PBE0": 1.31, "HISS": 1.21, "HSE06, relaxed": 1.02}}, "correlation_energy_U,_the_second_electron's_level_less_the_first's_eV": {"r²SCAN": -0.84, "HSE06": -1.44, "DD-PBE0": -1.45, "HISS": -1.74, "HSE06, relaxed": -1.27}, "stablest_of_these_charges_at_the_conduction_edge,_before_any_hop": {"r²SCAN": "−2", "HSE06": "−2", "DD-PBE0": "−2", "HISS": "−2", "HSE06, relaxed": "−2"}, "those_methods_agree_on_it": true, "notes": ["At charge −2, this is the form into which it settled while its hops were searched, 0.37 eV under the first search's lowest in r²SCAN.", "At charge −2, the film doesn't go back once the defect is undone, but in r²SCAN stays 0.07 eV over where it began.", "At charge −1, r²SCAN's search also reached a form that is 0.19 eV lower, but isn't counted, as it spreads its hole over many atoms."], "note_on_the_runs": "A run of rough relaxations has up to four, with the time of all and the steps of the longest.", "run_times": ["rough r²SCAN relaxations of a search, in our DFT code, 47 runs (162 to 163 atoms): 156 to 1,524 s each on 4 vCPUs (AMD EPYC, Intel Xeon).", "relaxations with a learned potential, and not DFT, 2 runs (163 atoms): 6 to 7 s each on one shared H100.", "r²SCAN relaxation and single point, in our DFT code, 8 runs (162 to 163 atoms): 172 to 496 s each on 8 vCPUs (AMD EPYC, Intel Xeon).", "single points in HSE06, DD-PBE0, HISS, with the search for lower states, in our DFT code, 6 runs (163 atoms): 37 to 131 s each on one H100.", "HSE06 relaxation and single point, in our DFT code, 9 runs (163 atoms): 21 to 88 s each on one H100.", "r²SCAN force constants by finite differences, in our DFT code, 4 runs (162 to 163 atoms): 178 to 619 s each on 8 vCPUs (AMD EPYC, Intel Xeon).", "the molecule O₂ in each method, in our DFT code (2 atoms): 66 s on one H200.", "rough r²SCAN relaxations of a search, in our DFT code (162 atoms): 48 s on 8 vCPUs (AMD EPYC).", "single points in HSE06, DD-PBE0, HISS, with the search for lower states, in our DFT code (162 atoms): 60 s on one H200.", "HSE06 relaxation and single point, in our DFT code (162 atoms): 27 s on one H200.", "single points in r²SCAN, HSE06, DD-PBE0, HISS, with the search for lower states, in our DFT code (162 atoms): 116 s on one H200.", "single points in HSE06, with the search for lower states, in our DFT code (162 atoms): 39 s on one H200."]}